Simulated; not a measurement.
{"formula": "Sr2CaTi3O9", "space_group": "Pm", "property": "effective masses", "method": {"name": "r²SCAN without spin–orbit coupling or phonons, as the bare bands' conductivity masses, averaged over each edge's carriers at 300 K", "program": "The DFT code and BoltzTraP2 26.3.1", "known_error": "In our tests against HSE06 with spin–orbit coupling, r²SCAN's mean masses were 8% off for the electrons of 12 semiconductors and 13% off for the holes of nine, which were mostly too light."}, "notes": ["A carrier's mass is the harmonic mean over directions.", "The distance to the next band is the least at one k-point, among the states within 0.1 eV of the edge.", "The calculated cell is nearly 3 copies of a smaller one. That folds the bands, so the next band can be the same one, brought from another wavevector.", "The remaining notes are on the crystal's structure and ground state.", "The gap in r²SCAN is typically 20 to 30% too narrow, by our tests."], "structure": {"cell": {"a": 5.505, "b": 23.207, "c": 5.51, "beta": 90.13}, "sites": [["Sr", "1a", 0, 0, 0], ["Sr", "1a", 0.5006, 0, 0.5041], ["Sr", "2c", 0.0015, 0.334, 1.0004], ["Sr", "2c", 0.0055, 0.1672, 0.0162], ["Sr", "2c", 0.5019, 0.3328, 0.5019], ["Ca", "1b", 0.0068, 0.5, 0.0478], ["Ca", "1b", 0.4974, 0.5, 0.5475], ["Ca", "2c", 0.4984, 0.1668, 0.5335], ["Ti", "2c", 0.5025, 0.0846, 0.0165], ["Ti", "2c", 0.5023, 0.2499, 0.0145], ["Ti", "2c", 0.5066, 0.419, 0.024], ["Ti", "2c", 0.9967, 0.4186, 0.5229], ["Ti", "2c", 0.9981, 0.0841, 0.5131], ["Ti", "2c", 0.9992, 0.2502, 0.513], ["O", "1a", 0.0429, 0, 0.4892], ["O", "1a", 0.4657, 0, 0.0147], ["O", "1b", 0.5698, 0.5, 0.9794], ["O", "1b", 0.9382, 0.5, 0.4888], ["O", "2c", 0.0464, 0.3345, 0.4963], ["O", "2c", 0.2239, 0.4282, 0.7799], ["O", "2c", 0.2438, 0.0896, 0.7629], ["O", "2c", 0.2492, 0.2438, 0.7582], ["O", "2c", 0.2752, 0.2397, 0.2669], ["O", "2c", 0.2796, 0.0949, 0.2713], ["O", "2c", 0.286, 0.4298, 0.2798], ["O", "2c", 0.4621, 0.3343, 0.0109], ["O", "2c", 0.547, 0.1671, 0.9762], ["O", "2c", 0.7279, 0.4092, 0.7234], ["O", "2c", 0.7436, 0.0755, 0.7356], ["O", "2c", 0.7487, 0.2586, 0.7407], ["O", "2c", 0.7706, 0.256, 0.2371], ["O", "2c", 0.7747, 0.0789, 0.2321], ["O", "2c", 0.7823, 0.4113, 0.2224], ["O", "2c", 0.95, 0.1671, 0.5083]], "relaxed_in": "r²SCAN", "starting_structure": "a calculated one from the Alexandria database"}, "values": {"electron_mass_mₑ": 1.0, "electron_masses_by_direction_mₑ": {"along [101]": 0.66, "along b": 0.87, "along [10−1]": 3.8}, "electron_density_of_states_mass_mₑ": 1.3, "effective_density_of_conduction_states_at_300_K_per_cm3": 3.5e+19, "distance_to_the_next_conduction_band_eV": 0.02, "hole_mass_mₑ": 2.8, "hole_masses_by_direction_mₑ": {"along [101]": 1.5, "along b": 3.3, "along [10−1]": 9.4}, "hole_density_of_states_mass_mₑ": 6.1, "effective_density_of_valence_states_at_300_K_per_cm3": 3.7e+20, "distance_to_the_next_valence_band_eV": 0.0}, "ground_state": {"method": "r²SCAN", "program": "dft", "energy_above_hull_meV_per_atom": 11, "magnetic_order": "none"}, "run_times": {"this_property": ["r²SCAN single point with band energies, 7 runs (60 atoms, 15 k-points): from 12 s (bands at 1 k-point) to 14 min (bands at 320 k-points) on 16 vCPUs, summing to 30 min.", "BoltzTraP2, band interpolation and Boltzmann transport (60 atoms, 27 bands, 734 irreducible k-points): 28 s on 4 vCPUs (AMD EPYC).", "Together these used 8.0 vCPU-hours."]}}